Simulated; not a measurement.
{"property": "binding of a point defect to a dislocation", "host": "Si", "host_structure": "diamond-cubic", "dislocation": "90° Shockley partial", "burgers_vector": "1/6⟨112⟩, 2.22 Å long", "line": "⟨110⟩", "glide_plane": "{111}", "form": "glide set, with the double-period reconstruction", "defect": "interstitial Mg", "series": ["Interstitials at the 90° Shockley partial (double period) in Si, by defect", "Interstitial Mg at the dislocations of Si, by dislocation", "Interstitial Mg at the 90° Shockley partial (double period) in diamond-cubic elements, by host"], "definition": "The defect's energy in the perfect crystal less that at its best place found at the core, each over the same cell without it, so that a positive value means attraction. The defect is defined by the atoms added and removed, and may take any shape. The main value has the Fermi level at the middle of each method's own gap, and on each side the charge that HSE06 makes stable there, among those found. The cores' own bands keep their filling.", "cell": "A periodic cell of 576 atoms, 15.4 Å long along the line, has two straight dislocations of opposite sign, joined by a ribbon of intrinsic stacking fault. Each lies 19 Å from the nearest other, and the cell was strained to cancel its mean stress, except along the line. One dislocation takes the defect.", "method": "Plane-wave PAW DFT in our DFT code, at 0 K, with no vibrations or spin–orbit coupling. Every run has a cutoff of 330 eV (the middle of its fade, and below the program's default for many elements) and Gaussian smearing of 0.01 eV. r²SCAN relaxed the structures, at its own lattice. The values in HSE06 and a dielectric-dependent r²SCAN hybrid (8.5% exact exchange, which is 1/ε∞ in r²SCAN) are single points on those. Each supercell's energy follows our DFT code's search for lower electronic states, magnetic ones included. The reference is a perfect supercell of 576 atoms with the same length along the line. Forces are under 0.02 eV/Å, at the k-point (¼, ¼, ¼). Charged cells have Kumagai and Oba's correction, with r²SCAN's static permittivity (a mean of 11.7), and the two cells are aligned by the potential at the atoms farthest from the cores. A charge counts only where our own test finds its carriers bound to the defect, and not spread through the cell or along a core. A carrier that only a hybrid's own relaxation would trap is missed.", "search": "At the core the learned potential PET-MAD made 96 relaxations, from unlike hollows and other places and from random leaps. At each charge of the main search another learned potential relaxed 76 starts. In 136 more in all, the interstitial had changed places with a near atom. DFT relaxed 11 structures: the lowest of those, and at other charges its own lowest. The perfect crystal was searched likewise, with 3 in DFT.", "known_errors": "This kind of calculation missed its small check against measurements. In Si, r²SCAN binds neutral O 44% and neutral B 90% more strongly than measured, and neutral Au 53% more weakly, though measurements average over sites. A weaker check of sites, mostly against images of nitride alloys, passed with 9 of 10: in eight cases in GaN, AlN and diamond (four from one experiment) r²SCAN puts the solute on the observed side of the core, as its size alone would, and in GaN it picks the dislocation that gathers more Al, but not the one that gathers more Mg. Binding energies in other hosts, and the charge levels, are unchecked. In 15 repeats, a cell with 1.8 times the atoms changed r²SCAN's binding by 0.025 eV (3%) on average, and by up to 0.08 eV (20%) for a charged dopant in GaAs. In 5, a longer line changed it by 0.016 eV (1%) on average. In 29 random cases, two searches from different seeds, one twice as wide and neither with exchanges of atoms, gave main values within 0.05 eV in 25. For a vacancy and an interstitial in SiC they differed by 0.6 and 0.7 eV (19 and 66%). In 6 cases the energy at some charge differed by over 0.1 eV, so the other charges and the levels are less sure. On 67 bindings in 14 semiconductors, r²SCAN in VASP differed by 0.024 eV (2%) on average, and at most by 0.18 eV (43%), for Cu in InP. That leaves out five in which VASP ended in another spin state, and those in which it gave no value. In 58 tests of r²SCAN, PBEsol and RPBE on small cells, these settings gave forces within 0.5% of those at 600 eV with the default cores.", "charge": {"at_the_core": 1, "in_the_perfect_crystal": 2}, "binding_energy_eV": {"r²SCAN": 0.84, "HSE06": 0.77, "dielectric-dependent r²SCAN hybrid": 0.78}, "agreement": "All find attraction. They span 0.07 eV, or 9% of their mean size.", "by_charge": {"+2": {"r²SCAN at the core": "11 Si at 2.67–3.31 Å, 0.0 μB", "r²SCAN in the perfect crystal": "10 Si at 2.50–2.78 Å, 0.0 μB", "binding_eV": {"r²SCAN": 0.73, "HSE06": 0.71}}, "+1": {"r²SCAN at the core": "10 Si at 2.66–3.04 Å, 1.0 μB", "r²SCAN in the perfect crystal": "10 Si at 2.50–2.78 Å, 0.9 μB", "binding_eV": {"r²SCAN": 1.03, "HSE06": 1.11}}, "0": {"r²SCAN at the core": "10 Si at 2.66–3.05 Å, 0.0 μB", "r²SCAN in the perfect crystal": "leaves electrons in a band"}, "−2": {"r²SCAN at the core": "leaves electrons in a band", "r²SCAN in the perfect crystal": "not calculated"}}, "charge_levels": {"about": "Transitions between the charges that count, in eV above the perfect crystal's valence edge, so with no shallow, hydrogen-like ones. HSE06 has only the charges that r²SCAN makes stable in or near its gap, at the core or in the crystal. The core's are given only within the window in which the clean core stays neutral, as judged by the clean array's bands and by opening a bond to trap two carriers.", "r²SCAN": {"crystal's_gap": 0.77, "in_the_perfect_crystal": {"+2/+1": 0.58}, "window": [0.07, 0.59], "at_the_core": {"+2/+1": 0.28}, "binding_eV_with_the_Fermi_level_at_the_window's_ends": [0.73, 1.05]}, "HSE06": {"crystal's_gap": 1.15, "in_the_perfect_crystal": {"+2/+1": 0.92}, "window": [0.09, 0.97], "at_the_core": {"+2/+1": 0.52, "+1/0": 0.86}, "binding_eV_with_the_Fermi_level_at_the_window's_ends": [0.71, 1.22]}}, "by_place": {"about": "r²SCAN's binding at each unlike place that it relaxed, with the charge +2 there and in the perfect crystal.", "columns": ["x from the core's middle (Å)", "y", "the clean site's volume (% over the crystal's)", "nearest atoms", "binding (eV)"], "rows": [[1.4, 1.3, 3.4, "11 Si at 2.67–3.31 Å", 0.73], [-1.3, 1.0, 3.1, "10 Si at 2.60–3.16 Å", 0.7], [-1.5, -0.8, 0.2, "10 Si at 2.54–3.11 Å", 0.56], [1.8, -1.2, 0.3, "9 Si at 2.55–3.17 Å", 0.56], [-2.0, 1.8, 4.5, "10 Si at 2.55–3.10 Å", 0.44]]}, "structures_in_r²SCAN": {"about": "Of the main states. Atoms are given in Å from the guest, with z along the line, and at the core y normal to {111}. The crystal's nearest neighbours are 2.36 Å apart. An interstitial's clean site is the six nearest atoms of the clean cell. A Löwdin charge depends on its basis, and suits only a comparison of the two places.", "clean_core": {"period_ang": 7.7, "in_7.70_ang_of_line": {"rings_of_3_4_5_or_7_atoms": {"5": 4, "7": 8}, "atoms_without_their_four_usual_neighbours": {}}, "shortest_and_longest_bonds_ang": {"Si–Si": [2.31, 2.46]}, "least_and_greatest_bond_angle_deg": [94, 134]}, "at_the_core": {"ang_from_the_core's_middle": 1.8, "side": "away from the extra half-plane (stretched)", "clean_site's_Voronoi_volume_percent_over_the_crystal's": 3.4, "electron's_potential_energy_at_the_clean_site_over_the_far_atoms'_eV": -0.16, "nearest_atoms": "10 Si at 2.66–3.04 Å", "host_atoms_that_moved_over_0.3_bonds": 0, "Lowdin_charge_e": 1.43, "moment_added_to_the_cell_muB": 1.0, "guest's_Hirshfeld_moment_muB": 0.13, "charge_correction_eV": 0.07, "atoms": ["Mg 0.00 0.00 0.00", "Si 2.54 -0.76 0.02", "Si -2.16 -0.77 -1.42", "Si -0.66 -0.76 2.53", "Si 2.18 1.65 0.15", "Si -1.52 1.57 -1.68", "Si -2.02 -1.75 0.86", "Si -1.22 1.58 2.21", "Si 1.47 -1.68 -1.99", "Si 1.58 -1.54 2.04", "Si 0.88 2.32 -1.77", "Si 1.01 2.42 2.11", "Si -2.56 2.32 0.30", "Si -0.76 -1.71 -3.03", "Si -1.41 -3.98 0.34"]}, "in_the_perfect_crystal": {"nearest_atoms": "10 Si at 2.50–2.78 Å", "host_atoms_that_moved_over_0.3_bonds": 0, "Lowdin_charge_e": 1.61, "moment_added_to_the_cell_muB": 0.0, "charge_correction_eV": 0.27, "atoms": ["Mg 0.00 0.00 0.00", "Si 1.18 -0.84 2.04", "Si 1.18 -0.84 -2.04", "Si 0.00 2.50 0.00", "Si -2.36 -0.84 0.00", "Si -2.27 1.60 0.00", "Si -1.13 -1.61 1.96", "Si 1.14 1.60 1.96", "Si 1.14 1.60 -1.96", "Si -1.13 -1.61 -1.96", "Si 2.27 -1.61 0.00"]}}, "run_times": ["r²SCAN relaxation of the host alone in the dipole's cell, with a search for lower electronic states, in our DFT code (576 atoms): 339 s on 32 vCPUs (AMD EPYC).", "a search of a defect's sites and shapes, with the learned potential PET-MAD, 2 runs (576 atoms): 304 to 344 s each on 16 vCPUs (AMD EPYC).", "r²SCAN relaxation of the defect in the dipole's cell, with a search for lower electronic states, in our DFT code, 11 runs (577 atoms): 363 to 1,035 s each on 32 vCPUs (AMD EPYC, Intel Xeon).", "relaxations with a learned potential, and not DFT, 12 runs (577 atoms): 4 to 19 s each on one shared H100.", "HSE06 single point of the defect in the dipole's cell, with a search for lower electronic states, in our DFT code, 2 runs (577 atoms): 45 to 49 s each on one H200.", "HSE06 single point of the host alone in the dipole's cell, with a search for lower electronic states, in our DFT code (576 atoms): 44 s on one H200.", "HSE06 single point of the defect in the dipole's cell, with a search for lower electronic states, in our DFT code (577 atoms): 52 s on one H100.", "r²SCAN relaxation of carriers that the clean core traps, in the dipole's cell, with a search for lower electronic states, in our DFT code, 2 runs (576 atoms): 328 to 339 s each on 32 vCPUs (AMD EPYC).", "dielectric-dependent r²SCAN hybrid single point of the defect in the dipole's cell, with a search for lower electronic states, in our DFT code (577 atoms): 61 s on one H200.", "dielectric-dependent r²SCAN hybrid single point of the host alone in the dipole's cell, with a search for lower electronic states, in our DFT code (576 atoms): 54 s on one H200.", "r²SCAN relaxation of the host alone in the perfect supercell, with a search for lower electronic states, in our DFT code (576 atoms): 321 s on 32 vCPUs (AMD EPYC).", "r²SCAN relaxation of the defect in the perfect supercell, with a search for lower electronic states, in our DFT code, 3 runs (577 atoms): 1,084 to 1,116 s each on 32 vCPUs (Intel Xeon).", "HSE06 single point of the defect in the perfect supercell, with a search for lower electronic states, in our DFT code, 2 runs (577 atoms): 45 to 48 s each on one H200.", "HSE06 single point of the host alone in the perfect supercell, with a search for lower electronic states, in our DFT code (576 atoms): 47 s on one H100.", "dielectric-dependent r²SCAN hybrid single point of the defect in the perfect supercell, with a search for lower electronic states, in our DFT code (577 atoms): 62 s on one H200.", "dielectric-dependent r²SCAN hybrid single point of the host alone in the perfect supercell, with a search for lower electronic states, in our DFT code (576 atoms): 56 s on one H200."]}